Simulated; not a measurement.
{"formula": "SiH3Te", "space_group": "P-1", "property": "effective masses", "method": {"name": "r²SCAN+rVV10 without spin–orbit coupling or phonons, as the bare bands' conductivity masses, averaged over each edge's carriers at 300 K", "program": "The DFT code and BoltzTraP2 26.3.1", "known_error": "In our tests against HSE06 with spin–orbit coupling, r²SCAN's mean masses were 8% off for the electrons of 12 semiconductors and 13% off for the holes of nine, which were mostly too light."}, "notes": ["A carrier's mass is the harmonic mean over directions.", "The distance to the next band is the least at one k-point, among the states within 0.1 eV of the edge.", "Coordinates of k are in the reciprocal axes of the conventional cell."], "caution": "The crystal's structure or ground state is in some doubt; see the notes after the results.", "values": {"electron_mass_mₑ": 0.09, "electron_masses_by_direction_mₑ": {"along b": 0.03, "at 20° from [10−1]": 14, "at 5° from [101]": 23}, "electron_density_of_states_mass_mₑ": 2.2, "effective_density_of_conduction_states_at_300_K_per_cm3": 8.1e+19, "conduction_bottom_at": "near k = (0.18, 0.5, 0.37)", "distance_to_the_next_conduction_band_eV": 2.34, "hole_mass_mₑ": 0.096, "hole_masses_by_direction_mₑ": {"along b": 0.032, "at 20° from [10−1]": 12, "at 5° from [101]": 27}, "hole_density_of_states_mass_mₑ": 2.3, "effective_density_of_valence_states_at_300_K_per_cm3": 8.9e+19, "valence_top_at": "near k = (−0.13, 0.5, 0.3)", "distance_to_the_next_valence_band_eV": 2.05}, "structure": {"cell": {"a": 4.547, "b": 5.762, "c": 7.038, "alpha": 88.21, "beta": 86.15, "gamma": 88.5}, "sites": [["Si", "2i", 0.1855, 0.2421, 0.3044], ["H", "2i", 0.1406, 0.7418, 0.6918], ["H", "2i", 0.2785, 0.0163, 0.3915], ["H", "2i", 0.2982, 0.4372, 0.4093], ["Te", "2i", 0.4128, 0.2624, 0.9699]], "relaxed_in": "r²SCAN+rVV10", "starting_structure": "a calculated one from the Alexandria database"}, "ground_state": {"method": "r²SCAN+rVV10", "program": "dft", "energy_above_hull_meV_per_atom": 51, "magnetic_order": "none"}, "notes_on_the_results": {"notes": ["The interpolation failed our checks on a uniform k-mesh of 288 points, so these masses are from one of 2,160, with any finer points near the band edges.", "The remaining notes are on the crystal's structure and ground state.", "The crystal's relaxation began in space group P1 with 10 atoms in the primitive cell, and ended within 0.03 Å of the higher symmetry of space group P-1.", "Started from a learned potential's guess instead, DFT relaxes the crystal into another form, with space group P-1 and 17.83 Å³ per atom, which is 4 meV per atom lower.", "In r²SCAN+rVV10, a gap as narrow as this crystal's is often half the real one, or less."]}, "run_times": {"this_property": ["r²SCAN+rVV10 single point with band energies, 18 runs (10 atoms, 126 k-points): from 6 s (bands at 265 k-points) to 60 s (bands at 2,208 k-points) on 16 vCPUs, summing to 5.7 min.", "BoltzTraP2, band interpolation and Boltzmann transport (10 atoms, 2 bands, 610 irreducible k-points): 10 s on 4 vCPUs (AMD EPYC).", "BoltzTraP2, band interpolation and Boltzmann transport, 2 runs (10 atoms, 2 bands): 35 s (1,885 irreducible k-points) and 4.5 min (4,749 irreducible k-points) on 32 vCPUs (AMD EPYC).", "Together these used 4.2 vCPU-hours."]}}